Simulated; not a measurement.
{"formula": "C12H10Br2N2", "space_group": "P2_1/c", "property": "Bader charges", "method": {"name": "r²SCAN+rVV10, with Bader's analysis of the density", "program": "our DFT code", "known_error": "In our tests on over 100 crystals, our DFT code's and VASP's mean charges of an element differed by 0.01 e in the median, and by about 0.3 e at most, in perchlorates, where our DFT code's match a calculation with all the electrons."}, "notes": ["Sites are numbered by element in the order of the structure's list, and are given only where an element's atoms differ by 0.05 e or more.", "A Bader charge is not an oxidation state: in a salt it's usually smaller, and in an alloy it also counts how the atoms share the space.", "Our own script averages the atoms' charges, and gives any maximum of the density on a bond between two like atoms of a non-metal or metalloid to those atoms.", "The remaining notes are on the crystal's structure and ground state.", "In a crystal of molecules, the gap in r²SCAN+rVV10 was typically 35 to 45% narrower than by G₀W₀ in our tests."], "structure": {"cell": {"a": 11.955, "b": 4.304, "c": 10.873, "beta": 93.65}, "sites": [["C", "4e", 0.0527, 0.0183, 0.4684], ["C", "4e", 0.0568, 0.2086, 0.3647], ["C", "4e", 0.1565, 0.2676, 0.8071], ["C", "4e", 0.2376, 0.6176, 0.9588], ["C", "4e", 0.2488, 0.065, 0.3543], ["C", "4e", 0.3328, 0.6937, 0.5121], ["H", "4e", 0.0178, 0.667, 0.6682], ["H", "4e", 0.1625, 0.1206, 0.7266], ["H", "4e", 0.3044, 0.4872, 0.5579], ["H", "4e", 0.3283, 0.075, 0.3119], ["H", "4e", 0.3948, 0.6396, 0.4462], ["N", "4e", 0.1421, 0.6392, 0.0153], ["Br", "4e", 0.4189, 0.5738, 0.1454]], "relaxed_in": "r²SCAN+rVV10", "starting_structure": "a measured one from the Crystallography Open Database"}, "values": {"mean_charges_e": {"C": 0.17, "H": 0.09, "N": -1.29, "Br": -0.18}, "charges_of_unlike_sites_e": {"C1": 0.56, "C2": -0.03, "C3": -0.04, "C4": 0.59, "C5": -0.04, "C6": -0.03}, "mean_basin_volumes_Å3": {"C": 9.9, "H": 6.1, "N": 15.9, "Br": 34.1}}, "ground_state": {"method": "r²SCAN+rVV10", "program": "our DFT code", "energy_above_hull_meV_per_atom": 289, "magnetic_order": "none"}, "run_times": {"this_property": ["Our DFT code, r²SCAN+rVV10 single point with Bader charges (52 atoms, 84 k-points): 27 s on 16 vCPUs (AMD EPYC)."]}}